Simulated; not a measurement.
{"property": "XPS core-level shifts at a defect", "host": "α-Al₂O₃", "formula": "Al2O3", "space_group": "R-3c", "defect": "Hf on a site of Al next to La on a site of Al", "symbol": "Hf_Al–La_Al(+1)", "charge": 1, "series": ["Core-level shifts of Hf in α-Al₂O₃", "Core-level shifts of the host's atoms around a guest on a site of Al next to La on a site of Al in α-Al₂O₃"], "method": "Every value is calculated by DFT, and not measured, in the plane-wave PAW program VASP 6.6.1. The cell has 190 sites, on a lattice from r²SCAN in our DFT code, with one mean-value k-point, a cutoff of 410 eV and the PAW files Al_GW, Hf_sv_GW, La and O. The start is the lowest state of this charge in an earlier search of many sites, shapes and spins, in r²SCAN and HSE06. Its relaxation is in the meta-GGA r²SCAN, as a closed shell. That state's bonds, charges and core levels are used to choose at most three atoms, within 5.5 Å of the defect. On that structure, r²SCAN, the screened hybrid HSE06 and the GGA PBEsol give each one's binding energy as the difference of two total energies (ΔSCF), without and with a whole core hole. Its electron leaves the cell, the valence electrons relax, and the atoms and the other core electrons are held. The hole has no spin, and there is no spin–orbit coupling. Such an energy holds a constant of the PAW file, so only its shift is given, from a reference in the same supercell. Our own code aligns each cell with the perfect one by its far atoms' core levels, and takes out the potential of a charged defect's images, as Kumagai and Oba's point charges (Phys. Rev. B 89, 195205) in the crystal's calculated static permittivity. Bader charges are from critic2, with the smooth valence density summed in the whole density's basins, so they can differ from all-electron ones. The warm-ups start from neutral atoms' density, which in a charged cell draws a harmless warning from VASP's mixer (BRMIX).", "definitions": "A positive shift is to a higher binding energy. It's that between two peaks of one sample, with one Fermi level, in the limit of few defects. A defect that moves the Fermi level also moves all the peaks together, which isn't counted. A charged defect's own potential is counted, with no screening by free carriers or by a nearby defect of the other sign. The initial-state part is from the Kohn–Sham core level in the ground state, and the screening part is the rest, which is negative where the electrons screen the hole better than at the reference. The final state is the one that an SCF with a closed shell reached, and there are no satellites, widths or intensities. Few atoms lie beside a dilute defect, so a shift doesn't show that its peak could be seen. A small v is a vacancy.", "lab_check": "This method missed its lab check, whose mark was a mean miss of 25%. On 36 shifts of a host's atom with one or two known bonds changed, r²SCAN's mean miss was 0.63 eV, or 56% of the measured shifts' mean size (59% in HSE06 and 52% in PBEsol). Of the 34 that were measured at 0.3 eV or more, it gave 33 the right sign and 1 almost no shift, but it gave the smaller shift of Si–H in silicon the wrong sign. All are lines of O, C, Si, Ge or As, so no metal's line was checked, and none was measured at a lone defect in a bulk crystal. They are of the same bond at a surface, at an interface or in a film, where its strain, screening and charge differ. Our shift was too large in 13 of the 14 where our defect was charged (mostly O–H), and too small in 15 of the 22 where it was neutral. On 6 shifts between two forms of a guest, mostly in heavily doped or implanted samples, r²SCAN's mean miss was 2.55 eV (89%), with every sign right. Most of that miss is from two shifts in SiO₂ between forms of opposite charge, which it made about 2.5 times too large.", "known_error": "In our tests in r²SCAN, a cell about twice as large moved 35 shifts at 16 charged defects by a mean 0.02 eV (1.5% of their mean size) and at most 0.08, and 12 shifts at 6 neutral ones by a mean 0.04 eV (6%) and at most 0.15, at a deep defect in silicon. A cutoff of 600 eV with harder PAW files for the light elements moved 20 shifts by a mean 0.01 eV (0.7%). Like atoms' core levels in the perfect cells differ by up to 0.04 eV, and mostly by under 0.01, so a shift of under 0.1 eV means little. Searching 61 defects again, with three times the random moves, found a lower state at 7 of their 183 stable charges (4%).", "notes": ["La's own line isn't given, as charge that falls into its 4f shell splits that line.", "In our tests on a few gas molecules, this PAW file for Hf, with its frozen core, made Hf 4f shifts from the HfO₂ molecule's line about 0.3 eV (19%) larger than all-electron ΔSCF's in PySCF."], "lines": [{"line": "Hf 4f", "atom": "Hf1", "which": "the defect's own Hf", "neighbours_in_r²SCAN": "6 O at 2.01 to 2.07 Å", "Bader_charge_in_r²SCAN_e": 2.61, "against": "the line of Hf_Al(+1) in the same crystal", "shift_eV": {"r²SCAN": -0.33, "HSE06": -0.33, "PBEsol": -0.33}, "agreement_between_methods": "The three methods agree on the sign. They span 0.00 eV, or 0% of their mean size.", "parts_in_r²SCAN_eV": {"initial_state": -0.32, "screening": -0.01}, "alignment_and_images_included_in_r²SCAN_eV": 0.14, "reference_sites_in_r²SCAN": [{"neighbours": "6 O at 1.97 to 2.12 Å", "Bader_charge_e": 2.6}]}, {"line": "O 1s", "atom": "O7", "which": "the O whose bonds the defect changes most, or one of several such, which is on or near a site of its own, 2.1 Å from the nearest part of the defect", "neighbours_in_r²SCAN": "2 Al at 1.86 to 1.87 Å, 1 Hf at 2.07 Å and 1 La at 2.55 Å", "Bader_charge_in_r²SCAN_e": -1.52, "against": "the line of O in the perfect crystal", "shift_eV": {"r²SCAN": 0.0, "HSE06": 0.04, "PBEsol": 0.0}, "agreement_between_methods": "The three methods agree that it's within 0.1 eV of zero. They span 0.04 eV.", "parts_in_r²SCAN_eV": {"initial_state": 0.37, "screening": -0.37}, "alignment_and_images_included_in_r²SCAN_eV": 0.56, "reference_sites_in_r²SCAN": [{"neighbours": "4 Al at 1.86 to 1.97 Å", "Bader_charge_e": -1.67}]}, {"line": "O 1s", "atom": "O3", "which": "of the O at and around the defect, the one with the largest initial-state shift, which is on or near a site of its own, 2.0 Å from the nearest part of the defect", "neighbours_in_r²SCAN": "3 Al at 1.85 to 2.03 Å and 1 Hf at 2.01 Å", "Bader_charge_in_r²SCAN_e": -1.55, "against": "the line of O in the perfect crystal", "shift_eV": {"r²SCAN": 0.46, "HSE06": 0.48, "PBEsol": 0.44}, "agreement_between_methods": "The three methods agree on the sign. They span 0.04 eV, or 9% of their mean size.", "parts_in_r²SCAN_eV": {"initial_state": 0.68, "screening": -0.22}, "alignment_and_images_included_in_r²SCAN_eV": 0.55, "reference_sites_in_r²SCAN": [{"neighbours": "4 Al at 1.86 to 1.97 Å", "Bader_charge_e": -1.67}]}], "structure_in_r²SCAN": {"shape": "One Hf lies on a 6-fold site of Al, with 6 O at 2.01 to 2.07 Å. One La lies 0.64 Å from a 6-fold site of Al, with 9 O at 2.13 to 2.77 Å. Those two atoms are 3.27 Å apart.", "largest_force_eV_per_Å": 0.02, "triplet_above_the_closed_shell_at_this_structure_and_k_point_eV": 6.23, "nearest_and_most_shifted_atoms": {"columns": "atom, x, y and z (Å from the defect's middle), Bader charge (e), and initial-state shift (eV; Al 2p, Hf 4f and O 1s) from its own site in the perfect crystal, or for one of the defect's own atoms from its reference", "rows": ["Hf1 0.000 0.000 1.636 +2.61 -0.32", "La2 0.000 0.000 -1.636 +2.04 –", "O3 1.788 -0.113 2.544 -1.55 +0.68", "O4 -0.992 -1.491 2.544 -1.55 +0.68", "O5 -0.796 1.605 2.543 -1.55 +0.68", "O6 0.804 -1.400 0.335 -1.52 +0.37", "O7 -1.614 0.004 0.336 -1.52 +0.37", "O8 0.810 1.396 0.335 -1.52 +0.37", "O9 -1.148 1.786 -1.855 -1.57 -0.02", "O10 2.121 0.101 -1.855 -1.57 -0.02", "O11 -0.973 -1.887 -1.855 -1.57 -0.02", "O12 0.723 1.437 -3.894 -1.66 +0.63", "O13 -1.606 -0.092 -3.894 -1.66 +0.63", "O14 0.883 -1.344 -3.894 -1.66 +0.63", "Al15 2.471 -1.437 1.162 +2.51 +0.41", "Al16 -2.479 -1.421 1.162 +2.51 +0.41", "O17 -3.848 -1.384 -4.012 -1.68 +0.48", "O18 3.123 -2.640 -4.013 -1.68 +0.48"]}, "references": {"Hf_Al(+1)": "One Hf lies on a 6-fold site of Al, with 6 O at 1.97 to 2.12 Å."}, "primitive_cell_Å": ["-4.7596 0.0000 0.0000", "2.3798 -4.1219 0.0000", "-2.3798 1.3740 4.3321"], "supercell_matrix": [[-2, -3, -1], [0, 2, -1], [3, 0, -1]], "nearest_image_Å": 12.7}, "run_times": ["r²SCAN relaxation in VASP, with core levels and a triplet's single point, 2 runs (190 atoms): 558 to 971 s each on 16 vCPUs (AMD EPYC, Intel Xeon).", "r²SCAN relaxation of the perfect cell in VASP, with core levels and Bader charges (190 atoms): 284 s on 16 vCPUs (AMD EPYC).", "r²SCAN single point in VASP, and its Bader charges in critic2, 3 runs (190 atoms): 226 to 430 s each on 16 vCPUs (AMD EPYC, Intel Xeon).", "r²SCAN single points without a core hole and with each, in VASP, from a semilocal warm-up, 3 runs (190 atoms): 305 to 851 s each on 16 vCPUs (AMD EPYC, Intel Xeon).", "HSE06 single point without a core hole, in VASP, from a semilocal warm-up, 3 runs (190 atoms): 979 to 1,500 s each on 16 vCPUs (AMD EPYC).", "HSE06 single point with a core hole, in VASP, from a semilocal warm-up, 5 runs (190 atoms): 1,090 to 1,802 s each on 16 vCPUs (AMD EPYC, Intel Xeon).", "PBEsol single points without a core hole and with each, in VASP, from a semilocal warm-up, 3 runs (190 atoms): 247 to 578 s each on 16 vCPUs (AMD EPYC).", "PBEsol single point without a core hole, in VASP, from a semilocal warm-up (190 atoms): 63 s on 16 vCPUs (Intel Xeon)."]}